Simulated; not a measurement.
{"formula": "CoPt3", "space_group": "Cmmm", "property": "electric field gradients and quadrupole couplings", "method": {"name": "r²SCAN", "program": "dft", "known_error": "These runs use the DFT code's usual PAW data, as the ground state did."}, "notes": ["The gradients are for atoms at rest. Vzz is the tensor's principal value of largest size. A coupling is the size of eQVzz/h, for the isotope's tabulated quadrupole moment Q (Stone, IAEA, INDC(NDS)-0833, 2021). A site's number counts its element's sites in the structure's order.", "Spin–orbit coupling is left out, which can move the gradients at and beside Pt. In our tests it moved some heavy elements' by next to nothing, and Bi's in Bi₂Se₃ by over half.", "The gradients are those of the magnetic state, whose order, uneven filling of the orbitals or slight distortion can give a site a gradient or an asymmetry that the structure's symmetry forbids. Where it makes a site's atoms differ, the largest is given. An NQR line leaves out the hyperfine field of that order, which would split it.", "The remaining notes are on the crystal's structure and ground state.", "r²SCAN puts the magnetic metals Cr, Fe and Co too low in energy beside many of their compounds, so one that has been made can seem unstable, most of all where that element is among its competing phases.", "r²SCAN can give a metal moments that are too large, or that the real one lacks, and can choose the wrong order."], "caution": "Some of these results are doubtful; see the notes after them.", "values": {"sites": {"Co": {"Vzz_1e21_V_per_m2": 4.23, "asymmetry": 0.37, "isotope": "59Co", "quadrupole_coupling_size_MHz": 42.9, "highest_NQR_line_MHz": 9.07}, "Pt1": {"Vzz_1e21_V_per_m2": 3.93, "asymmetry": 0.83, "Vzz_axis": "along a (towards a neighbouring Co)"}, "Pt2": {"Vzz_1e21_V_per_m2": 4.56, "asymmetry": 0.74, "Vzz_axis": "at 31° to its shortest bond (to Co)"}}}, "structure": {"cell": {"a": 5.487, "b": 7.686, "c": 2.76}, "sites": [["Co", "2a", 0, 0, 0], ["Pt", "2b", 0.5, 0, 0], ["Pt", "4f", 0.25, 0.25, 0.5]], "relaxed_in": "r²SCAN", "starting_structure": "a calculated one from the Alexandria database"}, "ground_state": {"method": "r²SCAN", "program": "dft", "energy_above_hull_meV_per_atom": 25, "magnetic_order": "ferromagnetic"}, "notes_on_the_results": {"notes": ["By Löwdin's projections in the DFT code, Pt1's d orbitals hold 8.95 electrons, and dxy + dx²−y² − (dxz + dyz)/2 − dz² is −0.06, with z along the axis of Vzz; Pt2's d orbitals hold 9.01 electrons, and dxy + dx²−y² − (dxz + dyz)/2 − dz² is −0.08, with z along the axis of Vzz. These counts move charge from anions to cations, so they compare only between sites with like neighbours, and to about 0.03 electron. A positive imbalance makes Vzz more positive, but uneven p orbitals, which aren't counted, often outweigh it.", "The gradient at Pt1 and Pt2 is what is left of large parts that cancel.", "At Co, a coarser mesh of k-points may change the gradient by up to a quarter, or by 0.04 × 10²¹ V/m² where it is small.", "We haven't compared a gradient at Pt1 and Pt2 with measurement, so the known error doesn't cover it.", "Where the asymmetry is near 1, Vzz's sign and axis say little.", "The remaining notes are on the crystal's structure and ground state.", "The crystal lies 25 meV per atom above another structure of this formula, a measured one (COD 1524398) in space group Pm-3m."]}, "run_times": {"this_property": ["r²SCAN single point with electric field gradients (4 atoms, 17,640 k-points, spin-polarised): 82 s on 16 vCPUs (Intel Xeon).", "r²SCAN single point with electric field gradients on a coarser k-mesh as a check (4 atoms, 6,750 k-points, spin-polarised): 1.7 min on 16 vCPUs (Intel Xeon).", "r²SCAN single point (4 atoms, 3,456 k-points, spin-polarised): 3.8 min on 16 vCPUs (AMD EPYC).", "Together these used 1.8 vCPU-hours."]}}